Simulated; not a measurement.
{"formula": "LiY2Si2", "space_group": "P4/mbm", "property": "magnetic ground state among collinear orders", "method": {"name": "r²SCAN", "program": "dft", "known_error": "On metals with no moment on V to Ni or in an f shell in our tests, it told rightly whether a magnet has a net moment or is an antiferromagnet in 4 of 7, gave moments to 7 of 18 that have no magnetic order, and made weak magnets' moments several times too large. Its competing phases and elements may have used one too. Put on one zero, their energies agreed within 0.13 meV per atom in nine of ten, but about one magnetic run in fifty ended in another state."}, "notes": ["The moments are spins alone, and a site's is that within a sphere whose radius is about 0.4 of its atom's shortest bond."], "caution": "Some of these results are doubtful; see the notes after them.", "values": {"magnetic_order": "ferromagnetic", "kind_of_order_is_decided_in_this_method": true, "net_moment_μB_per_formula_unit": 0.74, "magnetisation_T": 0.08, "site_moments_μB": {"Li": 0.06, "Y": 0.09}, "spin_polarisation_at_fermi_level_percent": -36, "list_of_orders": [{"order": "parallel spins", "energy_meV_per_magnetic_atom": 0}, {"order": "no moments", "energy_meV_per_magnetic_atom": 8.2}]}, "structure": {"cell": {"a": 7.215, "c": 4.147}, "sites": [["Li", "2a", 0, 0, 0], ["Y", "4h", 0.1787, 0.6787, 0.5], ["Si", "4g", 0.3825, 0.8825, 0]], "relaxed_in": "r²SCAN", "starting_structure": "a calculated one from the Materials Project"}, "ground_state": {"method": "r²SCAN", "program": "dft", "energy_above_hull_meV_per_atom": 53}, "notes_on_the_results": {"notes": ["By their coarse meshes of k-points, the list's energies can be several meV off.", "The polarisation is averaged over about 0.1 eV, and is negative since it favours the minority spin.", "DFT often gives a metal weak moments that the real one lacks, so this one's may not be real.", "This is the lowest state found from seven collinear starts. The list's distances and energies, per Y, are from rougher runs with fewer k-points, on the structure relaxed from parallel spins. With the two compared states relaxed and with the full k-points, the best other state lies 4.9 meV per Y higher. Most of the moment lies outside the spheres of the atoms that count as magnetic, so these energies aren't couplings between those atoms' spins."]}}